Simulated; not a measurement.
{"formula": "VBrCl", "space_group": "P3m1", "property": "Bader charges", "method": {"name": "r²SCAN+U+rVV10 (U = 1 eV on V), with Bader's analysis of the density", "program": "our DFT code", "known_error": "In our tests on over 100 crystals, our DFT code's and VASP's mean charges of an element differed by 0.01 e in the median, and by about 0.3 e at most, in perchlorates, where our DFT code's match a calculation with all the electrons."}, "notes": ["A Bader charge is not an oxidation state: in a salt it's usually smaller, and in an alloy it also counts how the atoms share the space.", "Our own script averages the atoms' charges, and gives any maximum of the density on a bond between two like atoms of a non-metal or metalloid to those atoms.", "The remaining notes are on the crystal's structure and ground state.", "In our tests on five chlorides and bromides, the gap in r²SCAN with a U was up to 1.5 eV too narrow.", "r²SCAN+U+rVV10 can choose the wrong magnetic order, or give one to a crystal that really has none."], "caution": "The crystal's structure or ground state is in some doubt; see the notes after the results.", "values": {"mean_charges_e": {"V": 1.39, "Br": -0.65, "Cl": -0.73}, "mean_basin_volumes_Å3": {"V": 11.7, "Br": 31.2, "Cl": 27.7}}, "structure": {"cell": {"a": 3.684, "c": 6.004}, "sites": [["V", "1a", 0, 0, 0], ["Br", "1b", "1/3", "2/3", 0.2568], ["Cl", "1c", "2/3", "1/3", 0.7759]], "relaxed_in": "r²SCAN+U+rVV10 (U = 1 eV on V)", "starting_structure": "a calculated one from the Alexandria database"}, "ground_state": {"method": "r²SCAN+U+rVV10", "program": "our DFT code", "energy_above_hull_meV_per_atom": 10, "magnetic_order": "antiferromagnetic"}, "notes_on_the_results": {"notes": ["The remaining notes are on the crystal's structure and ground state.", "A non-collinear magnetic order, of which none was calculated, is likely to be lower.", "In its magnetic order, a distortion strains the crystal by up to 0.6% and shifts atoms by up to 0.03 Å, which is averaged out in the structure that is given."]}, "run_times": {"this_property": ["Our DFT code, r²SCAN+U+rVV10 single point with Bader charges (12 atoms, 288 k-points, spin-polarised): 55 s on 16 vCPUs (Intel Xeon)."]}}